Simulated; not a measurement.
{"material": "amorphous TiO₂ on InAs", "family": "amorphous insulators on silicon, germanium and other cubic channels", "design": {"channel": "InAs", "host": "Ti", "guest": null, "share": 0.1, "nitrogen": 0}, "what": "one periodic stack of amorphous TiO₂ and InAs(001), with two interfaces", "formula": "In48Ti52As40O116", "method": "A stack is periodic, with two abrupt interfaces on InAs(001), and has no native oxide, interlayer, hydrogen or fixed charge. Both of the channel's faces end in In. The insulator has just enough extra anions to take the electrons of the faces' cut bonds. The insulator was melted and quenched between the faces by the learned potential PET-MAD, with every mass set to 25 u, under restraints that keep the channel whole, its back bonds free of anions, the anions apart and the film unpolarised. Then r²SCAN relaxed it for up to about eight steps at one k-point, with the channel's inner planes held, and lined up the two sides by the potentials at their atoms. The insulator's edges are medians over 6 cells of the glass alone, which PET-MAD quenched and r²SCAN relaxed. They are from PBE0 with 1/ε∞ of exact exchange, in one snapshot of PET-MAD's zero-point and 300 K vibrations. The channel's edges are HSE06's at r²SCAN's lattice, with the valence edge raised as spin–orbit coupling raises r²SCAN's. The code is our DFT code, but for the channel's lattice and spin–orbit shift and the glass's ε∞, which are VASP's.", "check_against_measurements": {"summary": "This method failed its check, against internal photoemission from one group on 12 channels and photoemission from seven groups on silicon. Between channels, a change in the insulator's conduction edge over the channel's valence edge was 0.68 eV off (root mean square), where 0.5 was allowed and predicting no change gives 0.70. A change of insulator was 0.69 eV off for electrons, against 0.64, and 0.87 for holes, against 0.92. Without silica, both were about twice as far off as predicting no change. Against internal photoemission, the conduction edges of insulators other than silica lay 0.5 eV too low on silicon, on average, and 0.5 eV too high on germanium. Barriers for holes were 0.7 eV too high on average, and Al₂O₃'s and HfO₂'s on silicon 0.9 to 2.3 eV too high. Nine of the alloy channels weren't compared, SiGe among them. The channel's gap, which the barrier for electrons subtracts, is unchecked, as are the density, the permittivity and the bonds.", "properties": {}}, "caveats": ["The potential feels no long-range field, and it sets where the ions near the interface end up, and so the interface's dipole. Melting eight pairs again in r²SCAN moved their mean barriers by up to 0.7 eV, and the standard errors leave that out.", "A stack has a gap if r²SCAN gives it over 0.3 eV at its one k-point. The others are averaged in, and the mean is unsound if they are the majority.", "By our own rule, a cell is partly crystallised if its cations' strongest Bragg peak is over half a perfect crystal's. Glassy ones have 0.15 to 0.4 of it, and some lie between.", "The hybrid's gaps of these glasses can miss those of real films by about 2 eV either way. Silica's is 9.9 eV against a measured 8.9 (Afanas'ev and Stesmans, 2000)."], "this_stack": {"electron_barrier_ev": 1.729, "hole_barrier_ev": 2.696, "r2scan_gap_at_one_k_point_ev": 1.317}, "mean_of_all_stacks": {"electron_barrier_ev": 1.914, "hole_barrier_ev": 2.511, "percent_with_a_gap": 100.0}, "partly_crystallised": false, "strongest_bragg_peak_of_the_cations": 0.3, "mean_atom_of_the_channel_faces": {"bonds_to_insulator_anions": 2.5, "bonds_to_insulator_cations": 0.375, "bonds_along_the_face": 0.0, "share_with_under_four_bonds": 0.0}, "largest_force_left_ev_angstrom": 0.457, "quench_ps": 13.8, "structure_from_learned_potential": {"lattice_angstrom": [[12.219, 0.0, 0.0], [0.0, 12.219, 0.0], [0.0, 0.0, 32.215]], "sites_fractional": [["In", 0.9686, 0.9858, 0.4656], ["In", 0.22, 0.2359, 0.4726], ["In", 0.9901, 0.5152, 0.4645], ["In", 0.2264, 0.7503, 0.4738], ["In", 0.5259, 0.0426, 0.4806], ["In", 0.7633, 0.259, 0.4799], ["In", 0.5131, 0.4913, 0.4782], ["In", 0.7463, 0.7479, 0.4737], ["As", 0.1235, 0.3822, 0.4264], ["As", 0.3696, 0.124, 0.4293], ["As", 0.1252, 0.8851, 0.4236], ["As", 0.3789, 0.6302, 0.4345], ["As", 0.6222, 0.3641, 0.4267], ["As", 0.8621, 0.131, 0.4234], ["As", 0.6215, 0.8862, 0.4321], ["As", 0.8626, 0.6332, 0.4175], ["In", 0.9993, 0.2508, 0.3791], ["In", 0.2546, 0.0038, 0.3778], ["In", 0.0027, 0.7533, 0.3778], ["In", 0.2579, 0.5075, 0.3811], ["In", 0.4941, 0.248, 0.3796], ["In", 0.7453, 0.9961, 0.3783], ["In", 0.4994, 0.7527, 0.3823], ["In", 0.7416, 0.4915, 0.3786], ["As", 0.125, 0.125, 0.3319], ["As", 0.375, 0.375, 0.3319], ["As", 0.125, 0.625, 0.3319], ["As", 0.375, 0.875, 0.3319], ["As", 0.625, 0.125, 0.3319], ["As", 0.875, 0.375, 0.3319], ["As", 0.625, 0.625, 0.3319], ["As", 0.875, 0.875, 0.3319], ["In", 0.0, 0.0, 0.2845], ["In", 0.25, 0.25, 0.2845], ["In", 0.0, 0.5, 0.2845], ["In", 0.25, 0.75, 0.2845], ["In", 0.5, 0.0, 0.2845], ["In", 0.75, 0.25, 0.2845], ["In", 0.5, 0.5, 0.2845], ["In", 0.75, 0.75, 0.2845], ["As", 0.125, 0.375, 0.2371], ["As", 0.375, 0.125, 0.2371], ["As", 0.125, 0.875, 0.2371], ["As", 0.375, 0.625, 0.2371], ["As", 0.625, 0.375, 0.2371], ["As", 0.875, 0.125, 0.2371], ["As", 0.625, 0.875, 0.2371], ["As", 0.875, 0.625, 0.2371], ["In", 0.0, 0.25, 0.1896], ["In", 0.25, 0.0, 0.1896], ["In", 0.0, 0.75, 0.1896], ["In", 0.25, 0.5, 0.1896], ["In", 0.5, 0.25, 0.1896], ["In", 0.75, 0.0, 0.1896], ["In", 0.5, 0.75, 0.1896], ["In", 0.75, 0.5, 0.1896], ["As", 0.125, 0.125, 0.1422], ["As", 0.375, 0.375, 0.1422], ["As", 0.125, 0.625, 0.1422], ["As", 0.375, 0.875, 0.1422], ["As", 0.625, 0.125, 0.1422], ["As", 0.875, 0.375, 0.1422], ["As", 0.625, 0.625, 0.1422], ["As", 0.875, 0.875, 0.1422], ["In", 0.001, 0.9993, 0.0954], ["In", 0.2478, 0.2513, 0.098], ["In", 0.9976, 0.5046, 0.0944], ["In", 0.2527, 0.7449, 0.0931], ["In", 0.5107, 0.9856, 0.0961], ["In", 0.7543, 0.246, 0.0955], ["In", 0.4986, 0.5071, 0.0936], ["In", 0.7506, 0.7448, 0.0919], ["As", 0.1205, 0.3689, 0.0505], ["As", 0.3745, 0.1165, 0.0587], ["As", 0.1242, 0.8749, 0.0477], ["As", 0.3623, 0.6103, 0.0425], ["As", 0.6377, 0.3815, 0.0487], ["As", 0.8787, 0.1224, 0.0473], ["As", 0.61, 0.8515, 0.0435], ["As", 0.8842, 0.6263, 0.0409], ["In", 0.0168, 0.2393, 0.9995], ["In", 0.2565, 0.0036, 0.0065], ["In", 0.0065, 0.7658, 0.9933], ["In", 0.2512, 0.4498, 0.9946], ["In", 0.4909, 0.2543, 0.0185], ["In", 0.7543, 0.9798, 0.0096], ["In", 0.4554, 0.747, 0.9879], ["In", 0.7913, 0.4667, 0.9985], ["O", 0.9034, 0.3609, 0.9722], ["O", 0.0854, 0.0338, 0.5621], ["O", 0.9867, 0.6208, 0.8302], ["O", 0.6817, 0.9803, 0.6552], ["O", 0.1338, 0.245, 0.8739], ["Ti", 0.0997, 0.0846, 0.6816], ["Ti", 0.5621, 0.9397, 0.7827], ["O", 0.496, 0.1698, 0.9622], ["O", 0.2675, 0.4527, 0.6775], ["Ti", 0.7713, 0.0715, 0.5545], ["Ti", 0.6075, 0.4458, 0.5814], ["Ti", 0.7516, 0.227, 0.6316], ["O", 0.3446, 0.3826, 0.8941], ["O", 0.4715, 0.928, 0.5237], ["O", 0.6555, 0.0769, 0.8683], ["O", 0.182, 0.75, 0.8813], ["O", 0.3439, 0.0202, 0.6864], ["Ti", 0.3979, 0.2651, 0.9316], ["Ti", 0.8392, 0.871, 0.7487], ["O", 0.8213, 0.0029, 0.8135], ["Ti", 0.1938, 0.3849, 0.8924], ["Ti", 0.9254, 0.0634, 0.8551], ["O", 0.2945, 0.4931, 0.5799], ["Ti", 0.3621, 0.9045, 0.9185], ["O", 0.2984, 0.2157, 0.6135], ["O", 0.8428, 0.8048, 0.8577], ["O", 0.9184, 0.8208, 0.4807], ["O", 0.1405, 0.4186, 0.8309], ["Ti", 0.0179, 0.3055, 0.6327], ["O", 0.0434, 0.0942, 0.8102], ["O", 0.3543, 0.3157, 0.9842], ["Ti", 0.2095, 0.5166, 0.6335], ["O", 0.8568, 0.8661, 0.9793], ["Ti", 0.8416, 0.9611, 0.6608], ["O", 0.0558, 0.2267, 0.5851], ["Ti", 0.3438, 0.3642, 0.5493], ["Ti", 0.6076, 0.6894, 0.6447], ["O", 0.0015, 0.8227, 0.9256], ["O", 0.4769, 0.2454, 0.8152], ["O", 0.238, 0.2546, 0.537], ["O", 0.4202, 0.7363, 0.7943], ["Ti", 0.4164, 0.6022, 0.5819], ["O", 0.8519, 0.981, 0.8938], ["O", 0.4008, 0.7347, 0.5614], ["Ti", 0.4289, 0.7394, 0.7306], ["O", 0.6829, 0.05, 0.9594], ["O", 0.6513, 0.3308, 0.6137], ["O", 0.4729, 0.3314, 0.5755], ["O", 0.2349, 0.8768, 0.7763], ["O", 0.8615, 0.8744, 0.6154], ["O", 0.7855, 0.4588, 0.8001], ["O", 0.2355, 0.6393, 0.8112], ["O", 0.6722, 0.125, 0.5095], ["O", 0.6007, 0.8069, 0.61], ["Ti", 0.752, 0.0809, 0.7706], ["O", 0.1587, 0.0291, 0.7319], ["O", 0.4967, 0.393, 0.6846], ["O", 0.5384, 0.5287, 0.7981], ["O", 0.5391, 0.2329, 0.8918], ["O", 0.3972, 0.583, 0.863], ["O", 0.1614, 0.5428, 0.8926], ["O", 0.144, 0.6782, 0.9681], ["Ti", 0.9676, 0.7279, 0.5208], ["O", 0.3084, 0.7882, 0.7019], ["O", 0.2422, 0.8594, 0.5267], ["O", 0.113, 0.8858, 0.8347], ["O", 0.7369, 0.2651, 0.9281], ["Ti", 0.3798, 0.2258, 0.7741], ["O", 0.6331, 0.1277, 0.588], ["O", 0.6875, 0.2104, 0.6816], ["O", 0.6896, 0.8609, 0.9091], ["O", 0.2242, 0.2314, 0.7882], ["O", 0.6738, 0.3412, 0.8492], ["O", 0.5435, 0.7142, 0.6965], ["Ti", 0.7174, 0.9315, 0.8619], ["O", 0.698, 0.9386, 0.5671], ["Ti", 0.3999, 0.5966, 0.8054], ["Ti", 0.357, 0.07, 0.6343], ["O", 0.8273, 0.1016, 0.6094], ["O", 0.6872, 0.9236, 0.755], ["Ti", 0.8374, 0.8333, 0.924], ["Ti", 0.8497, 0.6855, 0.8272], ["O", 0.9714, 0.3078, 0.7968], ["O", 0.7192, 0.4811, 0.9395], ["O", 0.8793, 0.1963, 0.8645], ["O", 0.6065, 0.8743, 0.8291], ["O", 0.1452, 0.1155, 0.9793], ["O", 0.3286, 0.5494, 0.9478], ["Ti", 0.658, 0.4935, 0.8271], ["O", 0.6788, 0.5853, 0.4896], ["O", 0.8947, 0.0179, 0.5269], ["O", 0.2946, 0.0283, 0.5723], ["O", 0.0666, 0.2307, 0.6773], ["O", 0.3564, 0.3734, 0.7568], ["Ti", 0.3842, 0.4543, 0.7134], ["O", 0.7998, 0.7447, 0.5406], ["O", 0.3662, 0.3954, 0.4972], ["O", 0.3445, 0.6364, 0.6348], ["Ti", 0.4457, 0.5214, 0.9119], ["O", 0.7993, 0.6864, 0.9318], ["Ti", 0.3171, 0.9712, 0.7386], ["Ti", 0.1055, 0.8856, 0.8941], ["Ti", 0.757, 0.7951, 0.5907], ["O", 0.6445, 0.3573, 0.5278], ["O", 0.0405, 0.8004, 0.5612], ["O", 0.7471, 0.6819, 0.6324], ["Ti", 0.5695, 0.2294, 0.5496], ["O", 0.4668, 0.1738, 0.5192], ["Ti", 0.1046, 0.2513, 0.8165], ["Ti", 0.5998, 0.9808, 0.6112], ["O", 0.8332, 0.042, 0.7275], ["O", 0.9861, 0.8959, 0.7626], ["O", 0.8506, 0.2148, 0.5388], ["O", 0.0866, 0.6631, 0.492], ["O", 0.8901, 0.3935, 0.8767], ["Ti", 0.2523, 0.7424, 0.6518], ["O", 0.3874, 0.5903, 0.7406], ["O", 0.8394, 0.8404, 0.6955], ["O", 0.5862, 0.4975, 0.8812], ["Ti", 0.2531, 0.8015, 0.827], ["O", 0.0555, 0.0343, 0.8883], ["Ti", 0.7799, 0.5079, 0.5191], ["Ti", 0.1219, 0.5643, 0.8378], ["O", 0.5462, 0.6381, 0.9392], ["Ti", 0.2309, 0.6598, 0.9262], ["Ti", 0.1405, 0.1314, 0.9219], ["O", 0.358, 0.7535, 0.93], ["Ti", 0.1475, 0.9001, 0.569], ["O", 0.2149, 0.9577, 0.9251], ["O", 0.5975, 0.0848, 0.7896], ["O", 0.3421, 0.8769, 0.8583], ["O", 0.457, 0.8904, 0.7443], ["O", 0.7261, 0.6174, 0.8535], ["O", 0.4721, 0.2056, 0.7278], ["Ti", 0.8832, 0.2947, 0.9185], ["O", 0.9995, 0.2011, 0.9355], ["O", 0.8716, 0.314, 0.6369], ["Ti", 0.6095, 0.1999, 0.8345], ["O", 0.7494, 0.2181, 0.7967], ["O", 0.4968, 0.5252, 0.5431], ["O", 0.8203, 0.7402, 0.7764], ["O", 0.4838, 0.9845, 0.9116], ["O", 0.5112, 0.3972, 0.9411], ["Ti", 0.8472, 0.3327, 0.824], ["Ti", 0.2036, 0.1515, 0.5809], ["O", 0.8497, 0.4059, 0.4855], ["Ti", 0.9862, 0.1461, 0.5397], ["O", 0.9139, 0.5802, 0.5209], ["O", 0.2912, 0.1704, 0.9182], ["O", 0.3606, 0.0687, 0.7746], ["O", 0.4826, 0.1474, 0.6443], ["O", 0.0604, 0.1585, 0.4923], ["Ti", 0.5384, 0.2465, 0.6818], ["Ti", 0.6309, 0.358, 0.9091], ["O", 0.9813, 0.0116, 0.6664], ["O", 0.2344, 0.8461, 0.612], ["O", 0.0898, 0.4337, 0.6242], ["O", 0.4478, 0.9504, 0.6117], ["Ti", 0.5841, 0.0908, 0.9244], ["O", 0.1418, 0.6459, 0.6503], ["O", 0.5453, 0.5696, 0.6158], ["Ti", 0.6815, 0.6093, 0.9142], ["O", 0.3797, 0.9094, 0.979], ["Ti", 0.0969, 0.9671, 0.7828], ["Ti", 0.3795, 0.8904, 0.5608], ["O", 0.1855, 0.0654, 0.6375], ["O", 0.7373, 0.5077, 0.5733], ["O", 0.1567, 0.3745, 0.9448]]}, "structure_after_r2scan": {"lattice_angstrom": [[12.219, 0.0, 0.0], [0.0, 12.219, 0.0], [0.0, 0.0, 32.215]], "sites_fractional": [["In", 0.9621, 0.9901, 0.4684], ["In", 0.2561, 0.2565, 0.4703], ["In", 0.9799, 0.4877, 0.4655], ["In", 0.2369, 0.7655, 0.4729], ["In", 0.5209, 0.0374, 0.4807], ["In", 0.7487, 0.271, 0.4911], ["In", 0.4777, 0.4804, 0.4793], ["In", 0.759, 0.7466, 0.4597], ["As", 0.1218, 0.3714, 0.4255], ["As", 0.3811, 0.126, 0.4274], ["As", 0.1236, 0.8965, 0.4255], ["As", 0.374, 0.6323, 0.4331], ["As", 0.6184, 0.3719, 0.4323], ["As", 0.8522, 0.1388, 0.4278], ["As", 0.6203, 0.8851, 0.4286], ["As", 0.8802, 0.6197, 0.4137], ["In", 0.9926, 0.2421, 0.3799], ["In", 0.2557, 0.0062, 0.3781], ["In", 0.0106, 0.7593, 0.3781], ["In", 0.2521, 0.5058, 0.3812], ["In", 0.5031, 0.2538, 0.3796], ["In", 0.7478, 0.0011, 0.3792], ["In", 0.5006, 0.7515, 0.3814], ["In", 0.7387, 0.4901, 0.3792], ["As", 0.125, 0.125, 0.3319], ["As", 0.375, 0.375, 0.3319], ["As", 0.125, 0.625, 0.3319], ["As", 0.375, 0.875, 0.3319], ["As", 0.625, 0.125, 0.3319], ["As", 0.875, 0.375, 0.3319], ["As", 0.625, 0.625, 0.3319], ["As", 0.875, 0.875, 0.3319], ["In", 0.0, 0.0, 0.2845], ["In", 0.25, 0.25, 0.2845], ["In", 0.0, 0.5, 0.2845], ["In", 0.25, 0.75, 0.2845], ["In", 0.5, 0.0, 0.2845], ["In", 0.75, 0.25, 0.2845], ["In", 0.5, 0.5, 0.2845], ["In", 0.75, 0.75, 0.2845], ["As", 0.125, 0.375, 0.2371], ["As", 0.375, 0.125, 0.2371], ["As", 0.125, 0.875, 0.2371], ["As", 0.375, 0.625, 0.2371], ["As", 0.625, 0.375, 0.2371], ["As", 0.875, 0.125, 0.2371], ["As", 0.625, 0.875, 0.2371], ["As", 0.875, 0.625, 0.2371], ["In", 0.0, 0.25, 0.1896], ["In", 0.25, 0.0, 0.1896], ["In", 0.0, 0.75, 0.1896], ["In", 0.25, 0.5, 0.1896], ["In", 0.5, 0.25, 0.1896], ["In", 0.75, 0.0, 0.1896], ["In", 0.5, 0.75, 0.1896], ["In", 0.75, 0.5, 0.1896], ["As", 0.125, 0.125, 0.1422], ["As", 0.375, 0.375, 0.1422], ["As", 0.125, 0.625, 0.1422], ["As", 0.375, 0.875, 0.1422], ["As", 0.625, 0.125, 0.1422], ["As", 0.875, 0.375, 0.1422], ["As", 0.625, 0.625, 0.1422], ["As", 0.875, 0.875, 0.1422], ["In", 0.0027, 0.9978, 0.0946], ["In", 0.2508, 0.2484, 0.0974], ["In", 0.0, 0.5026, 0.0936], ["In", 0.2551, 0.7424, 0.0927], ["In", 0.513, 0.9839, 0.0955], ["In", 0.7563, 0.2446, 0.0948], ["In", 0.5017, 0.5041, 0.0932], ["In", 0.7533, 0.7427, 0.0912], ["As", 0.1258, 0.3679, 0.0497], ["As", 0.3795, 0.116, 0.0571], ["As", 0.1289, 0.8737, 0.0467], ["As", 0.3665, 0.6085, 0.042], ["As", 0.6444, 0.3823, 0.0474], ["As", 0.8837, 0.1234, 0.046], ["As", 0.615, 0.8511, 0.0422], ["As", 0.8902, 0.6264, 0.0394], ["In", 0.0254, 0.238, 0.9976], ["In", 0.2631, 0.0013, 0.0052], ["In", 0.0145, 0.7645, 0.9908], ["In", 0.2588, 0.4464, 0.9935], ["In", 0.4993, 0.2529, 0.0172], ["In", 0.7617, 0.9786, 0.0082], ["In", 0.4633, 0.7437, 0.9875], ["In", 0.8009, 0.4642, 0.9967], ["O", 0.9123, 0.3579, 0.9705], ["O", 0.0916, 0.0352, 0.567], ["O", 0.9979, 0.6153, 0.8299], ["O", 0.6961, 0.955, 0.6571], ["O", 0.1452, 0.2395, 0.8725], ["Ti", 0.1175, 0.0891, 0.6834], ["Ti", 0.5809, 0.9449, 0.7777], ["O", 0.5112, 0.1702, 0.9608], ["O", 0.2688, 0.4458, 0.6795], ["Ti", 0.7581, 0.0556, 0.5468], ["Ti", 0.6025, 0.4298, 0.5794], ["Ti", 0.7546, 0.2123, 0.6328], ["O", 0.3531, 0.3778, 0.8938], ["O", 0.47, 0.9084, 0.5182], ["O", 0.6669, 0.0766, 0.8651], ["O", 0.1954, 0.7472, 0.8805], ["O", 0.3749, 0.9981, 0.6845], ["Ti", 0.4101, 0.2617, 0.93], ["Ti", 0.8565, 0.8628, 0.7492], ["O", 0.8385, 0.0047, 0.81], ["Ti", 0.2035, 0.3799, 0.8919], ["Ti", 0.9388, 0.0631, 0.8523], ["O", 0.2868, 0.4978, 0.5818], ["Ti", 0.3736, 0.9034, 0.9184], ["O", 0.2606, 0.2768, 0.6047], ["O", 0.8543, 0.8026, 0.8553], ["O", 0.9078, 0.8188, 0.4838], ["O", 0.1549, 0.411, 0.8297], ["Ti", 0.0113, 0.3028, 0.6353], ["O", 0.0596, 0.0931, 0.8094], ["O", 0.3638, 0.3132, 0.9824], ["Ti", 0.2053, 0.5098, 0.6361], ["O", 0.8658, 0.8677, 0.977], ["Ti", 0.8675, 0.9678, 0.6612], ["O", 0.0498, 0.2251, 0.5882], ["Ti", 0.3173, 0.354, 0.5597], ["Ti", 0.6191, 0.6685, 0.6459], ["O", 0.0114, 0.8209, 0.9235], ["O", 0.4951, 0.2453, 0.8098], ["O", 0.2371, 0.2254, 0.533], ["O", 0.42, 0.7307, 0.7957], ["Ti", 0.418, 0.5956, 0.5833], ["O", 0.8639, 0.9796, 0.8908], ["O", 0.4036, 0.729, 0.5638], ["Ti", 0.438, 0.731, 0.7302], ["O", 0.6954, 0.0481, 0.9567], ["O", 0.6315, 0.3129, 0.6165], ["O", 0.4529, 0.3381, 0.5792], ["O", 0.2543, 0.8787, 0.7765], ["O", 0.8846, 0.8651, 0.619], ["O", 0.7986, 0.4582, 0.7991], ["O", 0.2437, 0.6324, 0.8108], ["O", 0.6774, 0.0913, 0.5024], ["O", 0.6184, 0.7832, 0.6106], ["Ti", 0.7727, 0.0832, 0.7652], ["O", 0.1836, 0.0332, 0.7321], ["O", 0.5052, 0.4, 0.6839], ["O", 0.5503, 0.5308, 0.7975], ["O", 0.5486, 0.2316, 0.8894], ["O", 0.4052, 0.5783, 0.863], ["O", 0.1722, 0.538, 0.8915], ["O", 0.1531, 0.6764, 0.9664], ["Ti", 0.9828, 0.7249, 0.5197], ["O", 0.3162, 0.7818, 0.7037], ["O", 0.2481, 0.8624, 0.5292], ["O", 0.1305, 0.8839, 0.8334], ["O", 0.747, 0.2628, 0.926], ["Ti", 0.3926, 0.2235, 0.7705], ["O", 0.6499, 0.1046, 0.5901], ["O", 0.677, 0.201, 0.6808], ["O", 0.7, 0.8624, 0.9053], ["O", 0.2426, 0.2222, 0.7875], ["O", 0.6872, 0.3396, 0.8477], ["O", 0.5508, 0.7024, 0.6958], ["Ti", 0.731, 0.9314, 0.8584], ["O", 0.7195, 0.9146, 0.5686], ["Ti", 0.4077, 0.5887, 0.8054], ["Ti", 0.3707, 0.0483, 0.6333], ["O", 0.8415, 0.0909, 0.6247], ["O", 0.7098, 0.9279, 0.7515], ["Ti", 0.8473, 0.8339, 0.9218], ["Ti", 0.8616, 0.6802, 0.8262], ["O", 0.9869, 0.3048, 0.7957], ["O", 0.7307, 0.4792, 0.9376], ["O", 0.8894, 0.1942, 0.8627], ["O", 0.6197, 0.8782, 0.8241], ["O", 0.1516, 0.1133, 0.9783], ["O", 0.3388, 0.5467, 0.9475], ["Ti", 0.6698, 0.4921, 0.8258], ["O", 0.7013, 0.6136, 0.4945], ["O", 0.896, 0.0062, 0.5307], ["O", 0.3018, 0.0278, 0.5769], ["O", 0.06, 0.2268, 0.68], ["O", 0.3695, 0.3749, 0.7592], ["Ti", 0.3891, 0.4503, 0.7135], ["O", 0.8334, 0.702, 0.5539], ["O", 0.3436, 0.3846, 0.5013], ["O", 0.3498, 0.634, 0.6367], ["Ti", 0.4579, 0.5203, 0.9119], ["O", 0.8076, 0.6874, 0.9311], ["Ti", 0.3379, 0.9659, 0.7386], ["Ti", 0.1184, 0.883, 0.8923], ["Ti", 0.7845, 0.7752, 0.5985], ["O", 0.6227, 0.3154, 0.5363], ["O", 0.0504, 0.8018, 0.5613], ["O", 0.7622, 0.6638, 0.6396], ["Ti", 0.5429, 0.2103, 0.5684], ["O", 0.4692, 0.1432, 0.531], ["Ti", 0.1203, 0.2495, 0.8153], ["Ti", 0.6226, 0.9486, 0.6122], ["O", 0.8532, 0.0541, 0.7211], ["O", 0.0038, 0.8976, 0.7624], ["O", 0.831, 0.1982, 0.5478], ["O", 0.0994, 0.6818, 0.4896], ["O", 0.9031, 0.3913, 0.875], ["Ti", 0.256, 0.7368, 0.654], ["O", 0.3949, 0.5849, 0.741], ["O", 0.8618, 0.84, 0.697], ["O", 0.5961, 0.4945, 0.8798], ["Ti", 0.2728, 0.7959, 0.826], ["O", 0.067, 0.0307, 0.8871], ["Ti", 0.7985, 0.5491, 0.5274], ["Ti", 0.1325, 0.5573, 0.8367], ["O", 0.556, 0.6329, 0.9384], ["Ti", 0.242, 0.6567, 0.925], ["Ti", 0.1517, 0.1275, 0.9208], ["O", 0.3695, 0.7509, 0.93], ["Ti", 0.1532, 0.8992, 0.5723], ["O", 0.2253, 0.9557, 0.9246], ["O", 0.6184, 0.09, 0.7841], ["O", 0.3561, 0.8727, 0.859], ["O", 0.4732, 0.8784, 0.7448], ["O", 0.7369, 0.6152, 0.8529], ["O", 0.4583, 0.2081, 0.7171], ["Ti", 0.8939, 0.2921, 0.9164], ["O", 0.0091, 0.1984, 0.9336], ["O", 0.8639, 0.3132, 0.6376], ["Ti", 0.6263, 0.1989, 0.8299], ["O", 0.7656, 0.2193, 0.7944], ["O", 0.5004, 0.521, 0.5422], ["O", 0.8336, 0.7308, 0.7751], ["O", 0.4944, 0.9845, 0.9114], ["O", 0.5217, 0.3946, 0.9399], ["Ti", 0.8606, 0.3313, 0.8218], ["Ti", 0.2011, 0.1536, 0.5815], ["O", 0.8356, 0.4194, 0.4952], ["Ti", 0.9767, 0.1365, 0.5452], ["O", 0.9532, 0.5711, 0.5213], ["O", 0.3018, 0.1659, 0.9179], ["O", 0.3941, 0.0626, 0.7726], ["O", 0.4663, 0.1645, 0.6301], ["O", 0.0325, 0.1572, 0.4972], ["Ti", 0.5359, 0.2543, 0.6735], ["Ti", 0.6409, 0.3546, 0.9068], ["O", 0.0188, 0.9956, 0.6663], ["O", 0.2376, 0.8486, 0.6166], ["O", 0.0809, 0.4332, 0.6286], ["O", 0.4662, 0.9401, 0.6083], ["Ti", 0.5968, 0.0907, 0.9217], ["O", 0.1456, 0.6405, 0.6538], ["O", 0.5468, 0.5563, 0.6157], ["Ti", 0.6926, 0.6073, 0.9129], ["O", 0.3878, 0.9067, 0.9788], ["Ti", 0.1157, 0.9666, 0.7824], ["Ti", 0.3865, 0.8839, 0.5595], ["O", 0.2192, 0.096, 0.6419], ["O", 0.7331, 0.4885, 0.5727], ["O", 0.1644, 0.3691, 0.9443]]}, "definitions": "The barrier for holes is the channel's valence edge less the insulator's, and that for electrons is the insulator's conduction edge less the channel's. By our own rule, the glass's valence edge passes over one filled level for every 20 anions, which in oxides usually puts it 0.2 to 0.7 eV under the highest, and with nitrogen can put it further. Its conduction edge passes over up to as many empty levels that are spread over fewer than ten atoms.", "run_times": ["r²SCAN and HSE06 on the channel's crystal in our DFT code (8 atoms): 52 s on 16 vCPUs (AMD EPYC).", "melt, quench and vibrations of the glass with PET-MAD, 6 runs (105 atoms): 1,273 to 3,228 s each on 4 vCPUs (AMD EPYC, Intel Xeon).", "r²SCAN relaxation of the glass in our DFT code, 6 runs (105 atoms): 143 to 1,404 s each on 16 vCPUs (AMD EPYC, Intel Xeon).", "levels of the glass in our DFT code, once with HSE06 and twice with dielectric-dependent PBE0, 6 runs (105 atoms): 282 to 732 s each on 16 vCPUs (AMD EPYC).", "melt and quench of the insulator on the channel with PET-MAD, 10 runs (256 atoms): 581 to 4,197 s each on 16 vCPUs (AMD EPYC, Intel Xeon).", "r²SCAN relaxation of the stack in our DFT code, 10 runs (256 atoms): 304 to 1,620 s each on 16 vCPUs (AMD EPYC, Intel Xeon)."]}